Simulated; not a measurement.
{"defect": "interstitial N", "place": "1.3 Å into the Si from interface 1, Si(001) under SiO₂", "stack": "SiO₂ on Si(001) (model 2)", "series": ["an interstitial at one place by the interface (at atom O238) in a stack of SiO₂ on Si(001) (model 2), by its element"], "model": "The clean cell has 257 atoms and is 12.2 × 12.2 Å in the plane. It repeats 18 Å of Si and 12 Å of amorphous SiO₂, with no vacuum. In the plane the Si has r²SCAN's lattice constant (a = 5.444 Å). The film is one small, fully bonded network of about 2.2 g/cm³, which stands in for the glass. The channel's atoms with one, two and three bonds to O number 5, 4 and 3 at interface 1, and 3, 4 and 5 at interface 2. The cell is one of 48 networks that were annealed by switching bonds under a model of springs, with six H atoms on chosen sorts of site. The learned potential PET-MAD relaxed the lowest, and r²SCAN chose among eight for a low energy, a clean gap, a small field in the channel and a usual density. The cell was aged until 47 anneals and pushes with PET-MAD proposed nothing that r²SCAN put 0.01 eV lower. r²SCAN then relaxed its atoms and its period. A real interface has many local structures, and this is only one.", "method": "Plane-wave PAW DFT in our DFT code, with waves that fade out about a cutoff of 510 eV and end at 561, the one k-point (¼, ¼, ¼) and 0.01 eV of Gaussian smearing. The meta-GGA r²SCAN and the screened hybrid HSE06 each relaxed all the atoms, at a fixed lattice. The learned potential PET-MAD, which knows no charge, relaxed 78 starts near this site and proposed 19 forms. Rough neutral single points, and then the relaxed states' orbitals, suggested which charges could be stable with the Fermi level between about -1.6 and 2.7 eV on HSE06's scale below. No charge past ±4 was tried, nor past ±2 in a cell that differs from the clean one only by an O atom or an added H. r²SCAN relaxed the likeliest forms, and some that were built by rule, with the charge +1, 0 or −1. In each charge that it held, it also relaxed any new form among the lowest two that another learned potential found from those forms and 32 or more distortions. That search had two rounds, whose starts and forms are counted together, repeats included. The second had more and other distortions, and handed up to twice as many forms to r²SCAN. HSE06 relaxed the lowest of them and further starts, with the charge +1, 0 or −1. Each charge's lowest state was then solved again, in every functional, with a free spin and a search for lower electronic states. A charge counts only if it stays at the defect. Its periodic images are removed by this study's own solution of Komsa and Pasquarello's model, with a Gaussian charge and a fitted dipole between layers of calculated permittivity, lined up at the far atoms. As a check, HSE06 relaxed each state again in a cell of twice the area, without that search. A layer's band edges are calculated apart, in the same functional on a k-mesh, and lined up by the potential at its inner atoms. They are the bulk material's, and lack a thin layer's confinement, though a monolayer's are those of the lone sheet. A crystal's have r²SCAN's shift from spin–orbit coupling, which nothing else has, and a glass's lie in the tails of its bands. No energy has vibrations or temperature.", "known_errors": "Against 10 measured levels of dangling bonds at Si and SiC under SiO₂, HSE06 was 0.58 eV off on average (28% of the gap). That failed our check, as it did no better between like cases than predicting no change. On Si its +1/0 levels were on average 0.31 eV too low (28%), and its 0/−1 levels 0.13 eV too high (12%). On SiC those of a C adatom over a second-layer C, which may not be the measured centre, were 2.01 eV too high (62%). Against 46 measured levels of main-group defects in bulk crystals, placed in the middle of such stacks' channels, HSE06 gave a value for 43, and was 0.13 eV off on average (7% of the gap). That missed our marks, but beat predicting no change between like cases. Against 24 measured levels of transition metals placed likewise, HSE06 was 0.18 eV off on average (13% of the gap). That passed our check. Against 9 measured levels in insulators, which are less surely assigned, HSE06 gave a value for 7, and was 0.54 eV off on average (8% of the insulator's calculated gap), mostly too low. That missed our marks, but beat predicting no change between like cases. Against 36 measured valence offsets at insulators, HSE06 was 0.73 eV off on average (36% of their size), mostly too low. That missed our marks, but beat predicting no change between like cases. HSE06's isotropic hyperfine couplings were a median of 22% from 9 measured ones. That missed our marks, but beat predicting no change between like cases. This stack's HSE06 barrier for holes from Si into amorphous SiO₂, as a mean over its interfaces, is 0.73 eV (16%) under the median of 4 laboratories' measurements. This stack's HSE06 barrier for electrons from the valence edge of Si into amorphous SiO₂, as a mean over its interfaces, is 0.51 eV (12%) under the median of 2 laboratories' measurements. A 4×4 k-mesh moved r²SCAN's formation energies of seven defects by up to 0.03 eV (about 1%) in a stack on Si that is 12 Å wide, and a Si vacancy's by 0.18 eV (about 5%) in one of 11 Å. The search for forms had one round unless the method says two, and it can miss a lower one, above all in a glass. After one round, a harder search put some charge over 0.1 eV lower in r²SCAN in 18 of 70 random defects, by 0.55 eV on average (19% of those formation energies) and up to 1.3. After two, a third round did so in 8 of 50 others, by 0.47 eV on average (23% of those formation energies) and up to 1.0. A state with fewer than two unpaired electrons had our DFT code's light search for lower electronic states, and its standard one lowered none of 180 such states. In 139 defects, VASP's r²SCAN levels on the same structures differed by 0.02 eV on average (0.8% of the first layer's HSE06 gap).", "notes": ["In HSE06 these atoms have left their sites in the clean stack, by up to 2.2 Å: in charge 0 and −1, O238. The energies and levels of such a charge include that rearrangement.", "In HSE06's charge 0 and −1 the added atom has pushed one of the stack's own over 2 Å away. The place given is the added atom's, and the trap may lie several Å from it."], "conventions": "Edges, levels and orbitals count from each functional's own valence edge of Si, where that layer comes nearest to the defect. A formation energy has the Fermi level there, and exchanges atoms with N₂ molecules. Atoms keep their numbers in the clean stack. The near atoms' places count from the defect's centre, with z across the layers. Each is at its periodic image nearest that, so a bond may cross the cell's edge. An IAO charge is an atom's charge in our DFT code's intrinsic atomic orbitals. A distortion includes any shift of whole layers against each other, which so small a cell can exaggerate.", "band_edges_eV": {"HSE06": {"Si": {"valence": 0.0, "conduction": 1.13}, "amorphous SiO₂": {"valence": -3.76, "conduction": 3.71}}, "HISS": {"Si": {"valence": 0.0, "conduction": 1.41}, "amorphous SiO₂": {"valence": -4.24, "conduction": 4.3}}, "TASK": {"Si": {"valence": 0.0, "conduction": 1.0}, "amorphous SiO₂": {"valence": -3.48, "conduction": 5.02}}, "r²SCAN": {"Si": {"valence": 0.0, "conduction": 0.76}, "amorphous SiO₂": {"valence": -3.16, "conduction": 3.2}}, "G₀W₀ from HSE06, in the bulk crystal, on HSE06's scale, with no like correction to the defect's levels": {"known_error": "G₀W₀'s edges aren't shown to be better than the hybrids'. It has no vertex terms or vibrations, its gap of Si is 1.41 eV, or 26% over the 1.12 measured at room temperature, and a start from r²SCAN made seven crystals' gaps 6 to 15% narrower.", "Si": {"valence": -0.55, "conduction": 0.86}}}, "lowest held charges as the Fermi level rises through the gap of Si": {"HSE06": ["+1", "−1"], "HISS": ["+1", "0", "−1"], "TASK": ["+1", "−1"], "r²SCAN": ["+1", "0", "−1"]}, "charge_transition_levels": [{"charges": "+1/0", "eV": {"HSE06": 0.84, "HISS": 1.01, "TASK": 0.54, "r²SCAN": 0.55}, "against Si": {"in the gap": ["HSE06", "HISS", "TASK", "r²SCAN"]}, "in_HSE06": {"both_charges_can_be_the_lowest": false, "mass_weighted_distortion_angstrom_root_u": 17.8, "note": "The two charges differ in their bonds, so the distortion and any relaxation energy include that rebonding, which may have a barrier.", "from the edges of Si, eV": {"over_valence": 0.84, "under_conduction": 0.28}, "from the edges of amorphous SiO₂, eV": {"over_valence": 4.61, "under_conduction": 2.87}, "at the fixed atoms of charge 0": {"vertical_level_eV": 0.07, "relaxation_energy_eV": 0.78}, "eV in a cell of twice the area": 0.78}}, {"charges": "+1/−1", "eV": {"HSE06": 0.83, "HISS": 1.05, "TASK": 0.53, "r²SCAN": 0.55}, "against Si": {"in the gap": ["HSE06", "HISS", "TASK", "r²SCAN"]}, "in_HSE06": {"both_charges_can_be_the_lowest": true, "mass_weighted_distortion_angstrom_root_u": 18.2, "note": "The two charges differ in their bonds, so the distortion and any relaxation energy include that rebonding, which may have a barrier.", "from the edges of Si, eV": {"over_valence": 0.83, "under_conduction": 0.3}, "from the edges of amorphous SiO₂, eV": {"over_valence": 4.59, "under_conduction": 2.88}, "eV in a cell of twice the area": 0.81}}, {"charges": "0/−1", "eV": {"HSE06": 0.81, "HISS": 1.09, "TASK": 0.52, "r²SCAN": 0.56}, "against Si": {"in the gap": ["HSE06", "HISS", "TASK", "r²SCAN"]}, "in_HSE06": {"both_charges_can_be_the_lowest": false, "from the edges of Si, eV": {"over_valence": 0.81, "under_conduction": 0.32}, "from the edges of amorphous SiO₂, eV": {"over_valence": 4.57, "under_conduction": 2.9}, "at the fixed atoms of charge 0": {"vertical_level_eV": 1.16, "relaxation_energy_eV": 0.35}, "at the fixed atoms of charge −1": {"vertical_level_eV": 0.51, "relaxation_energy_eV": 0.3}, "eV in a cell of twice the area": 0.84}}], "U = E(q+1) + E(q−1) − 2E(q), in eV, by q": {"0": {"HSE06": -0.03, "HISS": 0.08, "TASK": -0.02, "r²SCAN": 0.01}}, "charge_states": [{"charge": "+1", "formation_energy_eV": {"HSE06": -0.82, "HISS": -1.14, "r²SCAN": -0.73}, "in_HSE06": {"net_spin_moment_mu_B": 0, "atoms": [{"atom": "N258", "bonds_angstrom": {"Si128": 1.703, "Si131": 1.718, "Si119": 1.771}, "bond_angles_degrees": [94.7, 122.4, 142.9], "iao_charge": -1.1}, {"atom": "Si119", "bonds_angstrom": {"N258": 1.771, "Si110": 2.325, "Si166": 2.35, "Si109": 2.422}, "bond_angles_degrees": [104.0, 104.2, 105.0, 107.1, 115.2, 119.7], "iao_charge": 0.4, "iao_charge_in_the_clean_stack": -0.09}, {"atom": "Si128", "bonds_angstrom": {"O238": 1.605, "N258": 1.703, "O221": 1.813, "Si114": 2.275}, "bond_angles_degrees": [89.1, 99.5, 106.0, 115.4, 117.5, 123.9], "iao_charge": 1.29, "iao_charge_in_the_clean_stack": 0.49}], "new_bonds_angstrom": {"Si119–N258": 1.77, "Si128–O221": 1.81, "Si128–N258": 1.7, "Si131–N258": 1.72}, "broken_bonds_angstrom": {"Si119–Si128": 3.04}, "largest_move_of_a_host_atom_angstrom": {"within 5 Å": 1.02, "beyond": 0.47}, "included_correction_for_periodic_images_eV": 0.09, "near_atoms_angstrom": {"O238": [0.98, 1.02, 0.59], "N258": [0.89, -1.56, 0.01], "Si128": [1.9, -0.19, 0.06], "Si119": [-0.5, -1.68, -1.08], "Si5": [0.06, 2.3, 0.05], "Si109": [-1.09, 0.21, -2.48], "Si120": [-2.0, 1.98, -1.22], "Si131": [1.75, -2.41, 1.24], "O221": [2.91, -1.01, 1.32], "O226": [-0.28, 3.05, 1.43], "Si166": [-2.27, -2.6, 0.15], "O183": [-2.48, -1.83, 1.6], "O191": [1.07, -2.32, 2.68], "Si114": [3.46, 0.03, -1.59], "Si111": [1.86, 3.31, -1.16], "Si91": [0.63, 0.93, -3.94], "Si102": [2.49, 1.72, -2.79], "Si110": [0.07, -3.34, -2.6]}}, "change of HSE06's formation energy in a cell of twice the area, eV": -0.01, "higher_forms_without_the_electronic_search": {"r²SCAN": [{"eV_higher": 0.3, "net_spin_moment_mu_B": 0, "new_bonds_angstrom": {"Si5–Si128": 2.46, "Si119–N258": 1.78, "Si120–O238": 1.63, "Si128–O221": 1.9, "Si128–N258": 1.73, "Si131–N258": 1.73}, "broken_bonds_angstrom": {"Si5–Si120": 3.15, "Si119–Si128": 3.1, "Si128–O238": 3.52}}, {"eV_higher": 0.42, "net_spin_moment_mu_B": 0, "new_bonds_angstrom": {"Si114–Si131": 2.4, "Si119–N258": 1.72, "Si128–O191": 1.61, "Si128–N258": 1.74, "Si166–N258": 1.75}, "broken_bonds_angstrom": {"Si114–Si128": 3.93, "Si119–Si128": 3.01, "Si119–Si166": 2.76, "Si131–O191": 3.18}}, {"eV_higher": 0.51, "net_spin_moment_mu_B": 0, "new_bonds_angstrom": {"Si5–N258": 1.76, "Si111–O238": 1.65, "Si119–N258": 1.83, "Si128–N258": 1.7}, "broken_bonds_angstrom": {"Si5–Si111": 3.22, "Si128–O238": 3.54}}, {"eV_higher": 0.76, "net_spin_moment_mu_B": 0, "new_bonds_angstrom": {"Si119–N258": 1.79, "Si123–O191": 1.67, "Si128–O221": 1.81, "Si128–N258": 1.72, "Si131–Si154": 2.4, "Si131–N258": 1.73}, "broken_bonds_angstrom": {"Si119–Si128": 3.01, "Si123–Si131": 3.07, "Si154–O191": 3.25}}, {"eV_higher": 1.24, "net_spin_moment_mu_B": 0, "new_bonds_angstrom": {"Si119–N258": 1.73, "Si128–N258": 1.77, "Si166–N258": 1.75}, "broken_bonds_angstrom": {"Si114–Si128": 2.67, "Si119–Si166": 2.92}}, {"eV_higher": 4.9, "net_spin_moment_mu_B": 0, "new_bonds_angstrom": {"Si5–N258": 1.84, "Si128–N258": 1.82, "O238–N258": 1.26}, "broken_bonds_angstrom": {"Si5–O238": 2.64, "Si128–O238": 2.63}}]}}, {"charge": "0", "formation_energy_eV": {"HSE06": 0.02, "HISS": -0.13, "r²SCAN": -0.18}, "in_HSE06": {"net_spin_moment_mu_B": 1, "atoms": [{"atom": "N258", "bonds_angstrom": {"Si128": 1.723, "Si5": 1.727, "Si119": 1.821}, "bond_angles_degrees": [88.9, 126.3, 135.7], "iao_charge": -1.05}, {"atom": "Si128", "bonds_angstrom": {"N258": 1.723, "Si114": 2.301, "Si131": 2.305}, "bond_angles_degrees": [110.0, 121.7, 124.6], "iao_charge": 0.33, "iao_charge_in_the_clean_stack": 0.49}, {"atom": "Si5", "bonds_angstrom": {"O226": 1.626, "O238": 1.628, "N258": 1.727, "Si120": 2.336}, "bond_angles_degrees": [104.8, 106.9, 107.4, 111.4, 111.4, 115.0], "iao_charge": 1.35, "iao_charge_in_the_clean_stack": 1.03}, {"atom": "Si111", "bonds_angstrom": {"O238": 1.64, "Si102": 2.352, "Si127": 2.402, "Si101": 2.421}, "bond_angles_degrees": [99.3, 106.1, 106.5, 109.2, 110.1, 123.7], "iao_charge": 0.55, "iao_charge_in_the_clean_stack": -0.12}, {"atom": "O238", "bonds_angstrom": {"Si5": 1.628, "Si111": 1.64}, "bond_angles_degrees": [158.1], "iao_charge": -0.9, "iao_charge_in_the_clean_stack": -0.89}], "new_bonds_angstrom": {"Si5–N258": 1.73, "Si111–O238": 1.64, "Si119–N258": 1.82, "Si128–N258": 1.72}, "broken_bonds_angstrom": {"Si5–Si111": 3.21, "Si128–O238": 3.59}, "largest_move_of_a_host_atom_angstrom": {"within 5 Å": 2.1, "beyond": 0.78}, "hirshfeld_spins": {"Si128": 0.32, "Si110": 0.12, "N258": 0.09, "Si119": 0.08}, "hyperfine_couplings_MHz": [{"atom": "Si110", "isotope": "Si-29", "isotropic": -190.9, "principal_values": [-217.3, -179.9, -175.4]}, {"atom": "Si128", "isotope": "Si-29", "isotropic": -115.1, "principal_values": [-207.5, -70.3, -67.5]}, {"atom": "Si99", "isotope": "Si-29", "isotropic": -54.1, "principal_values": [-66.6, -48.6, -47.0]}, {"atom": "Si119", "isotope": "Si-29", "isotropic": 43.0, "principal_values": [38.6, 40.6, 49.9]}], "localised_orbitals": [{"eV": 0.12, "spin": "up", "filling": 1.0, "share_on_the_near_atoms": 0.67, "largest_shares": {"Si128": 0.24, "Si110": 0.13, "Si119": 0.08, "N258": 0.07}}, {"eV": 1.16, "spin": "down", "filling": 0.0, "share_on_the_near_atoms": 0.61, "largest_shares": {"Si128": 0.22, "Si110": 0.1, "Si119": 0.08, "N258": 0.06}}], "included_correction_for_periodic_images_eV": 0.0, "near_atoms_angstrom": {"N258": [0.0, 0.0, 0.0], "Si128": [1.51, -0.82, -0.16], "Si5": [-0.51, 1.64, 0.17], "Si119": [-0.75, -1.25, -1.09], "O226": [-0.82, 2.0, 1.73], "O238": [0.67, 2.68, -0.26], "Si109": [-1.38, 0.32, -2.72], "Si120": [-2.29, 1.96, -1.3], "Si166": [-2.25, -2.61, 0.12], "Si131": [2.28, -2.27, 1.46], "Si114": [3.26, -0.08, -1.46], "O183": [-2.64, -2.0, 1.61], "O191": [1.37, -2.17, 2.79], "Si111": [1.93, 3.27, -1.13], "Si110": [0.05, -3.12, -2.49], "Si102": [2.44, 1.64, -2.75], "Si91": [0.55, 0.95, -3.95], "Si127": [3.93, 3.13, 0.19], "Si101": [1.25, 5.26, -2.33]}}, "change of HSE06's formation energy in a cell of twice the area, eV": -0.07, "higher_forms_without_the_electronic_search": {"HSE06": [{"eV_higher": 0.07, "net_spin_moment_mu_B": 1, "new_bonds_angstrom": {"Si119–N258": 1.77, "Si128–O221": 1.66, "Si128–N258": 1.72, "Si131–N258": 1.72}, "broken_bonds_angstrom": {"Si119–Si128": 3.12, "Si128–Si131": 2.93, "Si131–O221": 3.11}}], "r²SCAN": [{"eV_higher": 0.09, "net_spin_moment_mu_B": 1, "new_bonds_angstrom": {"Si5–Si128": 2.37, "Si111–O238": 1.66, "Si119–N258": 1.77, "Si128–N258": 1.75, "Si131–N258": 1.74}, "broken_bonds_angstrom": {"Si5–Si111": 3.03, "Si119–Si128": 2.88, "Si128–Si131": 2.86, "Si128–O238": 3.1}}, {"eV_higher": 0.33, "net_spin_moment_mu_B": 1, "new_bonds_angstrom": {"Si119–N258": 1.77, "Si128–N258": 1.71, "Si131–N258": 1.73}, "broken_bonds_angstrom": {"Si119–Si128": 2.64, "Si128–Si131": 2.91}}, {"eV_higher": 0.47, "net_spin_moment_mu_B": 1, "new_bonds_angstrom": {"Si5–Si128": 2.44, "Si111–O238": 1.65, "Si119–N258": 1.69, "Si166–N258": 1.66}, "broken_bonds_angstrom": {"Si5–Si111": 3.13, "Si119–Si166": 3.04, "Si128–O238": 3.28}}, {"eV_higher": 0.63, "net_spin_moment_mu_B": 1, "new_bonds_angstrom": {"Si119–N258": 1.68, "Si166–N258": 1.66}, "broken_bonds_angstrom": {"Si119–Si166": 3.03}}, {"eV_higher": 0.67, "net_spin_moment_mu_B": 1, "new_bonds_angstrom": {"Si119–N258": 1.78, "Si128–N258": 1.78, "Si166–N258": 1.71}, "broken_bonds_angstrom": {"Si114–Si128": 2.99, "Si119–Si166": 2.99}}, {"eV_higher": 0.82, "net_spin_moment_mu_B": 1, "new_bonds_angstrom": {"Si128–N258": 1.61, "Si131–N258": 1.64}, "broken_bonds_angstrom": {"Si128–Si131": 2.98}}, {"eV_higher": 3.9, "net_spin_moment_mu_B": 1, "new_bonds_angstrom": {"Si5–N258": 1.8, "Si128–N258": 1.81, "O238–N258": 1.31}, "broken_bonds_angstrom": {"Si5–O238": 2.6, "Si128–O238": 2.66}}]}}, {"charge": "−1", "formation_energy_eV": {"HSE06": 0.83, "HISS": 0.96, "r²SCAN": 0.38}, "in_HSE06": {"net_spin_moment_mu_B": 0, "atoms": [{"atom": "N258", "bonds_angstrom": {"Si5": 1.681, "Si128": 1.735, "Si119": 1.917}, "bond_angles_degrees": [76.1, 130.5, 139.1], "iao_charge": -1.11}, {"atom": "Si5", "bonds_angstrom": {"O226": 1.63, "O238": 1.641, "N258": 1.681, "Si120": 2.34}, "bond_angles_degrees": [105.4, 106.0, 106.6, 111.5, 113.3, 114.2], "iao_charge": 1.34, "iao_charge_in_the_clean_stack": 1.03}, {"atom": "Si111", "bonds_angstrom": {"O238": 1.638, "Si102": 2.361, "Si127": 2.404, "Si101": 2.414}, "bond_angles_degrees": [98.1, 106.5, 108.6, 109.2, 109.9, 123.5], "iao_charge": 0.55, "iao_charge_in_the_clean_stack": -0.12}, {"atom": "Si128", "bonds_angstrom": {"N258": 1.735, "Si119": 2.257, "Si131": 2.291, "Si114": 2.311}, "bond_angles_degrees": [55.6, 105.9, 119.2, 121.5, 122.0, 125.6], "iao_charge": 0.25, "iao_charge_in_the_clean_stack": 0.49}, {"atom": "O238", "bonds_angstrom": {"Si111": 1.638, "Si5": 1.641}, "bond_angles_degrees": [153.3], "iao_charge": -0.9, "iao_charge_in_the_clean_stack": -0.89}], "new_bonds_angstrom": {"Si5–N258": 1.68, "Si111–O238": 1.64, "Si119–N258": 1.92, "Si128–N258": 1.74}, "broken_bonds_angstrom": {"Si5–Si111": 3.19, "Si128–O238": 3.67}, "largest_move_of_a_host_atom_angstrom": {"within 5 Å": 2.19, "beyond": 0.88}, "localised_orbitals": [{"eV": 0.57, "spin": "both", "filling": 1.0, "share_on_the_near_atoms": 0.52, "largest_shares": {"Si110": 0.18, "Si128": 0.14, "Si119": 0.11, "N258": 0.1}}], "included_correction_for_periodic_images_eV": 0.06, "near_atoms_angstrom": {"N258": [-0.03, 0.11, 0.13], "Si128": [1.43, -0.8, -0.15], "Si119": [-0.58, -1.28, -1.07], "Si5": [-0.52, 1.71, 0.25], "O238": [0.64, 2.78, -0.19], "O226": [-0.91, 2.1, 1.78], "Si109": [-1.32, 0.29, -2.66], "Si120": [-2.27, 1.96, -1.28], "Si166": [-2.16, -2.57, 0.1], "Si131": [2.29, -2.21, 1.44], "Si114": [3.23, -0.11, -1.42], "O183": [-2.6, -1.99, 1.59], "O191": [1.38, -2.18, 2.79], "Si111": [1.91, 3.27, -1.11], "Si102": [2.42, 1.62, -2.72], "Si110": [-0.07, -3.19, -2.56], "Si91": [0.55, 0.94, -3.95], "Si127": [3.93, 3.12, 0.18], "Si101": [1.25, 5.25, -2.33]}}, "change of HSE06's formation energy in a cell of twice the area, eV": -0.04, "higher_forms_without_the_electronic_search": {"HSE06": [{"eV_higher": 0.11, "net_spin_moment_mu_B": 0, "new_bonds_angstrom": {"Si5–Si128": 2.43, "Si111–O238": 1.64, "Si119–N258": 1.66, "Si166–N258": 1.64}, "broken_bonds_angstrom": {"Si5–Si111": 3.12, "Si119–Si166": 2.93, "Si128–O238": 3.27}}], "r²SCAN": [{"eV_higher": 0.08, "net_spin_moment_mu_B": 0, "new_bonds_angstrom": {"Si5–Si128": 2.43, "Si111–O238": 1.64, "Si119–N258": 1.67, "Si166–N258": 1.65}, "broken_bonds_angstrom": {"Si5–Si111": 3.12, "Si119–Si166": 2.93, "Si128–O238": 3.28}}, {"eV_higher": 0.12, "net_spin_moment_mu_B": 0, "new_bonds_angstrom": {"Si119–N258": 1.77, "Si128–O221": 1.66, "Si128–N258": 1.71, "Si131–Si147": 2.49, "Si131–N258": 1.75}, "broken_bonds_angstrom": {"Si117–Si147": 2.92, "Si119–Si128": 3.1, "Si128–Si131": 2.98, "Si131–O221": 3.22}}, {"eV_higher": 0.26, "net_spin_moment_mu_B": 0, "new_bonds_angstrom": {"Si128–N258": 1.63, "Si131–N258": 1.63}, "broken_bonds_angstrom": {"Si128–Si131": 2.92}}, {"eV_higher": 0.64, "net_spin_moment_mu_B": 0, "new_bonds_angstrom": {"Si119–N258": 1.76, "Si128–N258": 1.74, "Si131–N258": 1.72}, "broken_bonds_angstrom": {"Si128–Si131": 2.98}}]}}], "agreement_of_the_functionals": {"formation_energies_of_one_sign": "2 of 3"}, "run_times": ["r²SCAN relaxation in our DFT code (257 atoms): 65 s on 16 vCPUs (AMD EPYC).", "search of the defect's forms with the learned potential PET-MAD, 2 runs (258 atoms): 420 to 673 s each on 16 vCPUs (AMD EPYC, Intel Xeon).", "r²SCAN single point with a search for lower states in our DFT code (257 atoms): 113 s on 16 vCPUs (AMD EPYC).", "r²SCAN rough single points on the proposed forms in our DFT code, 6 runs (258 atoms): 31 to 155 s each on 16 vCPUs (AMD EPYC 9755, Intel Xeon 6975P-C).", "r²SCAN relaxation in our DFT code, 32 runs (257 to 258 atoms): 11 to 21 s each on one H100.", "relaxations with a learned potential, and not DFT, 6 runs (258 atoms): 7 to 15 s each on one shared H100.", "r²SCAN single point with a search for lower states in our DFT code, 5 runs (258 atoms): 12 to 19 s each on one H100.", "HSE06 relaxation in our DFT code (257 atoms): 22 s on one H200.", "HSE06 single point with a search for lower states in our DFT code (257 atoms): 37 s on one H200.", "HSE06 relaxation in our DFT code, 8 runs (258 to 515 atoms): 16 to 79 s each on one H100.", "HSE06 single point with a search for lower states in our DFT code, 6 runs (258 atoms): 34 to 46 s each on one H100.", "HISS single point with a search for lower states in our DFT code, 3 runs (258 atoms): 49 to 60 s each on one H100.", "HISS single point with a search for lower states in our DFT code (257 atoms): 46 s on one H200.", "TASK single point with a search for lower states in our DFT code, 3 runs (258 atoms): 12 to 16 s each on one H100.", "TASK single point with a search for lower states in our DFT code (257 atoms): 122 s on 16 vCPUs (AMD EPYC).", "HSE06 relaxation in our DFT code (514 atoms): 777 s on 60 vCPUs (Intel Xeon)."]}